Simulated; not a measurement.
{"formula": "C10H10N12NiO2", "space_group": "P2_1/c", "property": "band gap", "method": {"name": "HSE06, without phonons or spin–orbit coupling", "program": "dft", "known_error": "In our tests on 44 magnetic insulators of 3d metals, HSE06 missed the measured gap, mostly an edge of absorption, by 0.7 eV on average, and was usually too wide."}, "notes": ["The least direct gap is taken within one spin.", "HSE06's band edges were sought on its k-mesh, at points where the ground state's bands lie at or near their edges, and where its own levels pointed to a narrower gap. So a place that symmetry doesn't fix is usually taken from those bands, and is only rough.", "Excitations within a partly filled d shell can absorb light far below this gap.", "Coordinates of k are in the reciprocal axes of the conventional cell.", "The remaining notes are on the crystal's structure and ground state.", "r²SCAN+rVV10 can choose the wrong magnetic order, or give one to a crystal that really has none."], "caution": "The crystal's structure or ground state is in some doubt; see the notes after the results.", "structure": {"cell": {"a": 6.112, "b": 11.122, "c": 10.392, "beta": 108.89}, "sites": [["Ni", "2a", 0, 0, 0], ["C", "4e", 0.0423, 0.2475, 0.5691], ["C", "4e", 0.1122, 0.1277, 0.5833], ["C", "4e", 0.1233, 0.7023, 0.3733], ["C", "4e", 0.2783, 0.2168, 0.9421], ["C", "4e", 0.3464, 0.1629, 0.4566], ["O", "4e", 0.2469, 0.5248, 0.6869], ["N", "4e", 0.1272, 0.1744, -0.0013], ["N", "4e", 0.1913, 0.5881, 0.3971], ["N", "4e", 0.2237, 0.7453, 0.7916], ["N", "4e", 0.2642, 0.0854, 0.5278], ["N", "4e", 0.337, 0.5701, 0.3272], ["N", "4e", 0.356, 0.6699, 0.2641], ["H", "4e", 0.0413, 0.0657, 0.6401], ["H", "4e", 0.2447, 0.6054, 0.7279], ["H", "4e", 0.3467, 0.1537, 0.8852], ["H", "4e", 0.4038, 0.5093, 0.6856], ["H", "4e", 0.4689, 0.1293, 0.4098]], "relaxed_in": "r²SCAN+rVV10", "starting_structure": "a measured one from the Crystallography Open Database"}, "values": {"band_gap_eV": 3.75, "gap_type": "indirect, but nearly direct", "valence_top_at": "near k = (0.17, 0, −0.5)", "conduction_bottom_at": "Γ", "least_direct_gap_eV": 3.76, "least_direct_gap_at": "Γ"}, "ground_state": {"method": "r²SCAN+rVV10", "program": "dft", "energy_above_hull_meV_per_atom": 238, "band_gap_eV": 2.23, "magnetic_order": "ferromagnetic", "kind_of_order_is_decided_in_this_method": false}, "notes_on_the_results": {"notes": ["Both edges belong to the majority spin.", "The remaining notes are on the crystal's structure and ground state.", "Its volume ends 6% smaller than in the measured structure from which it began. The calculation leaves out thermal and zero-point expansion.", "The magnetic order is undecided, since the lowest states are too close to rank with confidence."]}, "run_times": {"this_property": ["HSE06 single point with band energies (70 atoms, 12 k-points, bands at 7 k-points, spin-polarised): 96 s on 32 vCPUs (Intel Xeon)."]}}